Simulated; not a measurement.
{"formula": "NbNiSe2", "space_group": "P2_1/c", "property": "orbital make-up of the electronic states", "method": {"name": "r²SCAN+rVV10, with Löwdin's projections of the states", "program": "our DFT code", "known_error": "In our tests on 61 crystals, our DFT code and VASP agreed within 0.05 eV on a centre and 1 point on a share nine times in ten, but another choice of orbitals often changes a share by 10 to 60% of itself, and typically moves a centre by 0.1 eV, or by 0.3 for an early metal's d and 0.7 for a metal's p."}, "notes": ["Our DFT code projects the states on free atoms' orbitals, made orthogonal by Löwdin's method, and our own script averages over energy, so counts and shares are approximate.", "A shell's centre is the mean energy of the middle 80% of its filled states, over all its element's atoms, and its marks are the means around their 10% and 90% points. Its count includes its share of the bonds, so a formally empty shell has one too.", "Energies are from the Fermi level, and states are counted down to −12 eV, or −17 for Nb 4d and Se 4p. A shell may have gaps between its marks, so its centre is a mean and needn't be a level. Weight in a distant band can pull a mark far out, and the centre too.", "Densities of states are of both spins, and are converged to about 5%, except beside narrow peaks and in dips. Those at the Fermi level are averaged over about 0.1 eV, so beside a steep edge they take in its tail.", "The rest of the states lies in shells that aren't named, such as most elements' outer s, or in no orbital, as between the atoms. Most metals' empty p shells aren't projected on, so their neighbours' counts and shares take in part of that weight.", "These states are calculated without spin–orbit coupling, which would split Se 4p."], "values": {"filled_shells": {"Ni 3d": {"electrons_per_atom": 8.8, "centre_eV": -2.19, "lower_mark_eV": -4.3, "upper_mark_eV": -0.8}, "Nb 4d": {"electrons_per_atom": 4.2, "centre_eV": -3.19, "lower_mark_eV": null, "upper_mark_eV": -0.6}, "Se 4p": {"electrons_per_atom": 4.4, "centre_eV": -4.07, "lower_mark_eV": -6.1, "upper_mark_eV": -1.4}}, "states_at_the_fermi_level_per_eV_per_atom": 0.29, "mean_states_per_eV_per_atom_in_ranges_from_the_fermi_level": {"−1.5 to 0 eV": 0.81, "−0.3 to 0 eV": 0.4, "0 to 0.3 eV": 0.36, "0 to 1.5 eV": 0.47}, "shares_at_the_fermi_level_percent": {"Nb 4d": 54, "Ni 3d": 25, "Se 4p": 17, "the rest": 4}, "states_at_the_fermi_level_per_eV_per_atom_of_its_element": {"Ni 3d": 0.28, "Nb 4d": 0.62, "Se 4p": 0.099}}, "structure": {"cell": {"a": 7.62, "b": 6.06, "c": 7.704, "beta": 119.35}, "sites": [["Ni", "4e", 0.1317, 0.1414, 0.0632], ["Nb", "4e", 0.0228, 0.5187, 0.8153], ["Se", "4e", 0.216, 0.7482, 0.6342], ["Se", "4e", 0.317, 0.2448, 0.9034]], "relaxed_in": "r²SCAN+rVV10", "starting_structure": "a calculated one from the Alexandria database"}, "ground_state": {"method": "r²SCAN+rVV10", "program": "our DFT code", "energy_above_hull_meV_per_atom": 64, "magnetic_order": "none"}, "notes_on_the_results": {"notes": ["Part of Nb 4d lies far down, among the s bands, which pull its lower mark down to −7.9 eV, so that isn't given as a value.", "Within 1.5 eV of the Fermi level the density of states, per eV and atom and averaged over about 0.1 eV, is highest (1.33) at the lower end of that range. Within 1.5 eV of the Fermi level it is lowest (0.28) at +0.05 eV."]}, "run_times": {"this_property": ["Our DFT code, r²SCAN+rVV10 single point with density of states (16 atoms, 6×6×6 k-mesh, 1,100-point k-mesh for the density of states): 1.7 min on 16 vCPUs (AMD EPYC)."]}}